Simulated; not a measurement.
{"formula": "ScZrCu2", "space_group": "Cmcm", "property": "magnetic ground state among collinear orders", "method": {"name": "r²SCAN", "program": "dft", "known_error": "On metals with no moment on V to Ni or in an f shell in our tests, it told rightly whether a magnet has a net moment or is an antiferromagnet in 4 of 7, gave moments to 7 of 18 that have no magnetic order, and made weak magnets' moments several times too large. Its competing phases and elements may have used any of our builds. Put on one zero, their energies agreed within 0.13 meV per atom in nine of ten, but about one magnetic run in fifty ended in another state."}, "notes": ["The moments are spins alone, and a site's is that within a sphere whose radius is about 0.4 of its atom's shortest bond.", "A label such as Cu2 counts that element's sites, in the structure's order.", "The polarisation is averaged over about 0.1 eV."], "caution": "Some of these results are doubtful; see the notes after them.", "structure": {"cell": {"a": 3.196, "b": 20.103, "c": 4.29}, "sites": [["Sc", "4c", 0, 0.0541, 0.25], ["Zr", "4c", 0, 0.8037, 0.25], ["Cu", "4c", 0, 0.4181, 0.25], ["Cu", "4c", 0, 0.6612, 0.25]], "relaxed_in": "r²SCAN", "starting_structure": "a calculated one from the Alexandria database"}, "values": {"magnetic_order": "ferromagnetic", "kind_of_order_is_decided_in_this_method": false, "net_moment_μB_per_formula_unit": 0.49, "magnetisation_T": 0.083, "site_moments_μB": {"Zr": 0.23, "Cu2": 0.04}, "spin_polarisation_at_fermi_level_percent": 15, "list_of_orders": [{"order": "parallel spins", "energy_meV_per_magnetic_atom": 0}, {"order": "spins opposed in all of the Zr–Zr pairs at 8.17 Å", "energy_meV_per_magnetic_atom": 1.2}, {"order": "no moments", "energy_meV_per_magnetic_atom": 12.4}]}, "ground_state": {"method": "r²SCAN", "program": "dft", "energy_above_hull_meV_per_atom": 35}, "notes_on_the_results": {"notes": ["By their coarse meshes of k-points, the list's energies can be several meV off.", "The magnetic order is undecided, since the lowest states are too close to rank with confidence. One of them has opposed spins and no net moment, and the values are for another. DFT often gives a metal weak moments that the real one lacks, so this one's may not be real.", "This is the lowest state found from ten collinear starts. The list's distances and energies, per Zr, are from rougher runs with fewer k-points, on the structure relaxed from parallel spins. With the two compared states relaxed and with the full k-points, the best other state lies 1.7 meV per Zr higher."]}}